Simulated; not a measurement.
{"material": "amorphous SiO₂/largely crystalline HfO₂ with an oxide layer of 75% Ge and 25% In", "family": "dipole layers between amorphous silica and largely crystalline hafnia", "design": {"dopant": "In", "codopant": "Ge", "share": 75}, "added_cations_1e14_per_cm2": {"Ge": 5.44, "In": 1.81}, "method": "Learned potentials made this structure. NEP89 quenched the two films, and PET-MAD relaxed them, and then, with every mass set to 25 u, melted the middle of the stack at 5000 K, held it at 3200 K for 4.5 ps, cooled it to 1400 K in 9 ps and then to 100 K, and relaxed it. r²SCAN at 500 eV (PAW, Γ point, dipole correction) then relaxed it for up to 12 steps, towards 0.12 eV/Å. Atoms tagged 0 stayed where the potentials put them, and those tagged 2 moved as one body. The undoped stacks' and crystalline oxides' values were calculated beforehand in the DFT code, with the same PAW files. A threshold shift is the vacuum step of a blank, which is the same stack with a layer of HfO₂, less this stack's.", "check_against_measurements": "This method missed its check: for six elements, differences between mean shifts were 0.32 V off, where 0.25 was allowed and predicting no change gives 0.44. That supports a large change's direction, and not its size. The other quantities are unchecked. No measured shift was compared for Ge. No measured shift was compared for In.", "limits": "There is no silicon channel, gate metal or fixed charge, and the layer was put at the interface by hand. The potentials have no explicit long-range electrostatics. PET-MAD's energies favour large dipoles more than r²SCAN's do, so it probably exaggerates differences between layers. The slab's free faces can set its gap. The melt's height is fixed by an assumed volume for each oxide, which the added thickness mostly repeats.", "note": "This is one small glass. Its step scatters from glass to glass by 0.6 to 1.2 V, depending on the layer, so only the mean of many is a prediction. A state's shares are as the DFT code divides it among the atoms, and another division would give other shares.", "zero_of_the_shifts": "The blank only adds HfO₂ to HfO₂, which should shift nothing, yet its vacuum step lies 0.26 ± 0.05 V from that of the stack with no layer, for an unknown cause. So the zero of these shifts is unsure by about that much, and those from the blank were mostly more negative than the measured ones. This layer's mean shift is negative from the blank and positive from the stack with no layer, so the calculation doesn't show which way it moves a threshold.", "threshold_shift_of_all_cells_V": {"mean": -0.107, "standard_error": 0.071, "cells": 124, "mean_from_the_stack_with_no_layer": 0.168}, "r2SCAN": {"vacuum_step_hafnia_less_silica_eV": -1.355, "slab_gap_eV": 3.874, "highest_filled_state_shares": {"O": 0.95, "Si": 0.01, "Hf": 0.02, "Ge": 0.01, "In": 0.01}, "lowest_empty_state_shares": {"O": 0.58, "Si": 0.04, "Hf": 0.05, "Ge": 0.11, "In": 0.23}, "threshold_shift_V": -0.263, "largest_force_left_eV_per_angstrom": 0.078, "dopants": {"Ge": {"effective_coordination_number": 4.11, "oxygen_bond_angstrom": 1.762, "share_of_its_oxygens_on_Si": 0.38, "share_of_its_oxygens_on_Hf": 0.43}, "In": {"effective_coordination_number": 4.97, "oxygen_bond_angstrom": 2.14, "share_of_its_oxygens_on_Si": 0.62, "share_of_its_oxygens_on_Hf": 0.12}}, "Si_O_Si_bridges": 40, "oxygens_on_one_Si": 16, "O_O_bonds": 0}, "structure_from_the_learned_potentials": {"cell_angstrom": [10.5, 10.5, 29.0], "elements": "O O O O O O Si Si O Si Si O Si Si O O O Si O O O O O Si O Si O O O O O O Si O O Si Si Si O Si O O O O Si O O O Si O O Si Si Si O Si O O O Si O Si O O O Si O O O Si O O O Hf O Hf O O Hf O O O O O Hf Hf O O O O O O Hf O Hf O O O O Hf O O O O O O Hf Hf Hf Hf O O Hf O O O Hf Hf O O O Hf O O O Hf Hf Hf O Hf O O O Hf Hf O O Hf O O O O O Hf O O Ge O O O O O Ge O O O In Ge O In O O Ge Ge O Ge O", "tags": "01001011010111000000111110000110010111011001010100001110001000111111111121122112221212221211211211112221111212112222212221212222212112111211211111111111111111111111111", "positions_angstrom": [[6.141, 8.973, 7.334], [10.438, 3.696, 12.043], [9.391, 1.949, 9.094], [10.166, 5.298, 6.288], [1.128, 8.09, 10.029], [6.963, 2.756, 8.446], [8.342, 3.206, 9.221], [1.557, 6.62, 17.018], [1.742, 6.793, 5.516], [4.397, 8.509, 10.419], [8.683, 5.002, 6.894], [8.783, 0.353, 11.178], [5.208, 3.344, 15.149], [5.177, 0.633, 13.404], [5.403, 3.307, 6.489], [3.148, 7.397, 7.693], [1.824, 9.548, 8.017], [3.17, 6.574, 6.288], [3.683, 3.306, 8.466], [4.172, 9.455, 9.083], [5.9, 8.631, 11.076], [8.337, 10.095, 13.741], [6.502, 6.993, 13.07], [3.25, 3.643, 10.051], [4.246, 6.946, 10.061], [0.199, 6.823, 6.038], [8.494, 9.266, 6.61], [4.538, 7.1, 5.56], [6.724, 8.22, 5.039], [3.874, 0.588, 12.497], [1.711, 1.818, 13.2], [7.877, 6.436, 6.673], [0.592, 8.653, 8.604], [1.924, 4.572, 10.447], [10.077, 9.801, 9.087], [9.027, 0.407, 9.577], [1.631, 9.048, 11.276], [6.913, 7.43, 11.547], [7.638, 0.006, 8.848], [8.842, 3.534, 12.25], [8.483, 7.833, 11.504], [3.407, 5.007, 6.54], [8.854, 4.558, 8.467], [3.201, 8.707, 11.483], [5.357, 8.448, 5.977], [6.954, 2.519, 19.683], [4.016, 9.436, 6.319], [4.872, 7.17, 15.522], [8.147, 7.855, 5.828], [7.968, 3.675, 6.209], [6.979, 1.038, 6.501], [7.304, 10.127, 7.322], [2.502, 1.25, 11.947], [5.238, 5.7, 9.937], [6.449, 0.737, 12.411], [4.506, 4.257, 7.455], [0.11, 7.644, 7.44], [5.345, 5.358, 8.369], [0.273, 6.209, 11.933], [3.329, 9.028, 7.767], [9.567, 7.525, 5.06], [6.842, 2.643, 6.836], [8.105, 3.493, 10.798], [8.56, 2.156, 13.062], [1.62, 0.159, 11.113], [8.05, 0.678, 12.584], [4.55, 4.43, 10.67], [0.48, 7.812, 16.947], [6.661, 6.138, 10.576], [1.102, 4.827, 11.847], [0.576, 8.814, 12.49], [3.003, 2.27, 10.798], [10.368, 3.544, 23.959], [3.658, 9.195, 18.38], [10.393, 7.699, 19.928], [10.366, 10.235, 22.434], [5.116, 9.116, 22.147], [6.872, 7.844, 20.171], [5.334, 6.638, 19.749], [5.116, 6.394, 21.948], [5.117, 3.865, 22.138], [6.864, 3.545, 23.957], [3.387, 0.108, 20.077], [8.616, 9.12, 22.141], [5.12, 1.475, 19.865], [6.866, 4.983, 22.428], [10.369, 6.351, 23.899], [10.364, 1.101, 23.911], [6.928, 0.068, 20.351], [1.615, 9.115, 22.142], [10.391, 2.529, 20.071], [1.098, 5.701, 18.34], [1.615, 7.642, 23.531], [3.272, 2.475, 20.425], [1.847, 7.078, 19.831], [8.617, 3.87, 22.145], [0.231, 2.717, 15.795], [5.294, 0.13, 18.379], [10.191, 5.15, 20.373], [6.982, 9.351, 18.717], [5.124, 1.144, 21.95], [8.616, 6.397, 21.945], [3.363, 8.791, 23.961], [7.208, 8.616, 16.142], [3.746, 7.878, 20.096], [4.842, 3.283, 18.626], [6.929, 3.969, 18.19], [1.616, 2.396, 23.536], [8.638, 6.6, 19.825], [5.116, 7.644, 23.534], [1.812, 3.127, 18.471], [8.883, 2.693, 17.963], [10.368, 4.981, 22.428], [3.367, 6.348, 23.903], [1.621, 6.392, 21.945], [10.364, 8.792, 23.958], [3.366, 10.229, 22.433], [9.812, 1.327, 16.728], [6.866, 6.351, 23.902], [6.867, 8.793, 23.96], [8.617, 1.15, 21.95], [1.529, 1.208, 19.818], [1.618, 3.863, 22.141], [5.965, 5.791, 17.869], [3.368, 3.542, 23.958], [3.367, 4.981, 22.428], [8.615, 7.647, 23.53], [5.118, 2.397, 23.532], [3.369, 1.1, 23.902], [8.675, 1.417, 19.874], [1.612, 1.143, 21.953], [5.479, 8.099, 18.023], [3.425, 9.575, 16.436], [6.866, 10.235, 22.435], [10.375, 4.088, 18.731], [9.636, 9.925, 16.058], [3.651, 3.785, 15.444], [8.617, 2.397, 23.536], [3.376, 5.307, 20.086], [10.325, 10.493, 20.299], [6.871, 1.102, 23.91], [8.286, 4.779, 13.143], [8.564, 0.142, 18.278], [10.309, 9.121, 18.317], [7.384, 5.979, 15.635], [5.526, 4.6, 14.067], [3.265, 3.759, 19.232], [1.73, 5.66, 15.758], [5.216, 1.926, 14.389], [6.288, 3.356, 16.353], [8.524, 8.048, 18.347], [2.928, 7.839, 14.055], [8.594, 8.948, 15.047], [6.814, 5.212, 20.242], [1.725, 9.053, 19.035], [8.645, 5.174, 18.321], [3.37, 5.869, 14.476], [6.286, 7.059, 16.574], [5.219, 9.769, 14.281], [1.769, 3.237, 14.632], [2.139, 4.724, 13.127], [0.698, 0.677, 17.932], [4.017, 8.743, 15.034], [6.999, 5.588, 13.988], [2.904, 7.17, 17.799], [9.881, 7.567, 12.555], [9.259, 7.536, 14.213]]}, "structure_after_r2SCAN": {"cell_angstrom": [10.5, 10.5, 29.0], "elements": "O O O O O O Si Si O Si Si O Si Si O O O Si O O O O O Si O Si O O O O O O Si O O Si Si Si O Si O O O O Si O O O Si O O Si Si Si O Si O O O Si O Si O O O Si O O O Si O O O Hf O Hf O O Hf O O O O O Hf Hf O O O O O O Hf O Hf O O O O Hf O O O O O O Hf Hf Hf Hf O O Hf O O O Hf Hf O O O Hf O O O Hf Hf Hf O Hf O O O Hf Hf O O Hf O O O O O Hf O O Ge O O O O O Ge O O O In Ge O In O O Ge Ge O Ge O", "tags": "01001011010111000000111110000110010111011001010100001110001000111111111121122112221212221211211211112221111212112222212221212222212112111211211111111111111111111111111", "positions_angstrom": [[6.141, 8.973, 7.334], [10.552, 3.558, 11.828], [9.391, 1.949, 9.094], [10.166, 5.298, 6.288], [1.151, 8.106, 10.025], [6.963, 2.756, 8.446], [8.343, 3.2, 9.208], [1.737, 6.369, 16.683], [1.742, 6.793, 5.516], [4.435, 8.501, 10.404], [8.683, 5.002, 6.894], [8.869, 0.316, 11.152], [5.422, 3.192, 14.945], [5.247, 0.535, 13.238], [5.403, 3.307, 6.489], [3.148, 7.397, 7.693], [1.824, 9.548, 8.017], [3.17, 6.574, 6.288], [3.683, 3.306, 8.466], [4.172, 9.455, 9.083], [5.961, 8.595, 11.014], [8.32, 10.052, 13.676], [6.631, 6.883, 12.945], [3.245, 3.646, 10.025], [4.256, 6.928, 10.093], [0.199, 6.823, 6.038], [8.494, 9.266, 6.61], [4.538, 7.1, 5.56], [6.724, 8.22, 5.039], [3.936, 0.647, 12.354], [1.791, 1.751, 13.337], [7.877, 6.436, 6.673], [0.592, 8.653, 8.604], [1.954, 4.642, 10.26], [10.077, 9.801, 9.087], [9.038, 0.408, 9.556], [1.666, 9.059, 11.274], [6.989, 7.389, 11.435], [7.638, 0.006, 8.848], [8.974, 3.448, 12.158], [8.56, 7.786, 11.336], [3.407, 5.007, 6.54], [8.854, 4.558, 8.467], [3.245, 8.757, 11.454], [5.357, 8.448, 5.977], [7.125, 2.254, 19.444], [4.016, 9.436, 6.319], [5.033, 6.981, 15.236], [8.147, 7.855, 5.828], [7.968, 3.675, 6.209], [6.979, 1.038, 6.501], [7.304, 10.127, 7.322], [2.493, 1.271, 11.985], [5.24, 5.676, 9.935], [6.518, 0.74, 12.259], [4.506, 4.257, 7.455], [0.11, 7.644, 7.44], [5.345, 5.358, 8.369], [0.302, 6.102, 11.814], [3.329, 9.028, 7.767], [9.567, 7.525, 5.06], [6.842, 2.643, 6.836], [8.101, 3.444, 10.787], [8.669, 2.102, 13.026], [1.594, 0.173, 11.174], [8.101, 0.648, 12.522], [4.56, 4.402, 10.669], [0.666, 7.558, 16.593], [6.7, 6.097, 10.482], [1.166, 4.753, 11.689], [0.631, 8.725, 12.479], [2.864, 2.341, 10.833], [10.567, 3.257, 23.616], [3.822, 8.941, 18.073], [10.586, 7.438, 19.594], [10.566, 9.947, 22.091], [5.316, 8.829, 21.804], [7.078, 7.572, 19.83], [5.517, 6.391, 19.462], [5.315, 6.107, 21.604], [5.316, 3.578, 21.794], [7.064, 3.258, 23.614], [3.56, -0.159, 19.724], [8.816, 8.832, 21.798], [5.321, 1.197, 19.537], [7.066, 4.696, 22.085], [10.568, 6.063, 23.556], [10.564, 0.814, 23.568], [7.14, -0.214, 20.009], [1.815, 8.828, 21.799], [10.587, 2.273, 19.72], [1.274, 5.428, 17.968], [1.815, 7.355, 23.188], [3.492, 2.211, 20.15], [2.011, 6.78, 19.497], [8.817, 3.582, 21.802], [0.354, 2.798, 15.969], [5.49, -0.141, 18.055], [10.427, 4.874, 20.005], [7.182, 9.089, 18.366], [5.324, 0.856, 21.607], [8.816, 6.11, 21.602], [3.563, 8.503, 23.618], [7.29, 8.479, 15.963], [3.9, 7.598, 19.776], [5.042, 2.979, 18.301], [7.129, 3.728, 17.963], [1.816, 2.108, 23.193], [8.861, 6.327, 19.486], [5.315, 7.356, 23.191], [2.046, 2.845, 18.177], [8.984, 2.41, 17.726], [10.568, 4.694, 22.085], [3.566, 6.061, 23.56], [1.82, 6.105, 21.602], [10.564, 8.505, 23.615], [3.566, 9.942, 22.09], [9.958, 1.111, 16.461], [7.065, 6.064, 23.559], [7.066, 8.506, 23.617], [8.817, 0.862, 21.607], [1.715, 0.978, 19.494], [1.818, 3.575, 21.798], [6.093, 5.529, 17.603], [3.567, 3.255, 23.615], [3.567, 4.693, 22.085], [8.815, 7.36, 23.187], [5.317, 2.11, 23.189], [3.568, 0.813, 23.559], [8.858, 1.155, 19.556], [1.812, 0.855, 21.61], [5.628, 7.839, 17.754], [3.563, 9.365, 16.141], [7.066, 9.948, 22.092], [10.57, 3.787, 18.314], [9.859, 9.7, 15.77], [3.895, 3.727, 15.221], [8.816, 2.109, 23.194], [3.568, 5.023, 19.76], [10.519, 10.237, 19.959], [7.07, 0.815, 23.567], [8.562, 4.738, 13.048], [8.754, -0.098, 17.928], [10.512, 8.861, 17.963], [7.558, 5.832, 15.46], [5.798, 4.372, 13.793], [3.489, 3.471, 18.93], [1.892, 5.417, 15.404], [5.328, 1.706, 14.347], [6.545, 3.192, 16.096], [8.731, 7.784, 18.013], [3.052, 7.6, 13.801], [8.66, 8.81, 14.87], [7.008, 4.931, 19.913], [1.899, 8.768, 18.698], [8.841, 4.918, 17.991], [3.614, 5.66, 14.146], [6.395, 6.84, 16.351], [5.295, 9.575, 13.94], [1.845, 3.296, 14.668], [2.245, 4.573, 12.905], [0.866, 0.442, 17.605], [4.146, 8.535, 14.745], [7.195, 5.468, 13.813], [3.088, 6.905, 17.446], [9.941, 7.475, 12.397], [9.259, 7.401, 14.018]]}, "run_times": ["melt and quench of 2 cells with the learned potential PET-MAD, 64 runs (167 atoms): 2,345 to 8,513 s each on 4 vCPUs (AMD EPYC, Intel Xeon).", "r²SCAN relaxation, 126 runs (167 atoms): 116 to 744 s each on 16 vCPUs (AMD EPYC, Intel Xeon).", "HSE06 single point, 4 runs (167 atoms): 436 to 985 s each on 16 vCPUs (AMD EPYC, Intel Xeon).", "r²SCAN relaxation (167 atoms): 988 s on 16 vCPUs (Intel Xeon)."]}